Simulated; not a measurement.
{"formula": "Sc4PSe3", "space_group": "I4/mmm", "property": "electric field gradients and quadrupole couplings", "method": {"name": "r²SCAN", "program": "dft", "known_error": "In our tests on 74 crystals, 83 quadrupole couplings of various elements lay typically 10% from the measured ones, and within 25% four times in five, though small ones can be far off."}, "notes": ["The gradients are for atoms at rest. Vzz is the tensor's principal value of largest size. A coupling is the size of eQVzz/h, for the isotope's tabulated quadrupole moment Q (Stone, IAEA, INDC(NDS)-0833, 2021). A site's number counts its element's sites in the structure's order."], "caution": "Some of these results are doubtful; see the notes after them.", "values": {"sites": {"Sc1": {"Vzz_1e21_V_per_m2": -2.54, "asymmetry": 0.05, "Vzz_axis": "at right angles to c (towards a neighbouring P)", "isotope": "45Sc", "quadrupole_coupling_size_MHz": 13.5, "highest_NQR_line_MHz": 2.9}, "Sc2": {"Vzz_1e21_V_per_m2": -1.26, "asymmetry": 0.0, "Vzz_axis": "along c (towards a neighbouring P)", "isotope": "45Sc", "quadrupole_coupling_size_MHz": 6.7, "highest_NQR_line_MHz": 1.44}, "P": {"Vzz_1e21_V_per_m2": -2.52, "asymmetry": 0.0}, "Se1": {"Vzz_1e21_V_per_m2": 4.11, "asymmetry": 0.0}, "Se2": {"Vzz_1e21_V_per_m2": 0.13, "asymmetry": 0.0}}}, "structure": {"cell": {"a": 5.412, "c": 10.917}, "sites": [["Sc", "4c", 0, 0.5, 0], ["Sc", "4e", 0, 0, 0.2321], ["P", "2a", 0, 0, 0], ["Se", "2b", 0, 0, 0.5], ["Se", "4d", 0, 0.5, 0.25]], "relaxed_in": "r²SCAN", "starting_structure": "a calculated one from the Alexandria database"}, "ground_state": {"method": "r²SCAN", "program": "dft", "energy_above_hull_meV_per_atom": 23, "magnetic_order": "none"}, "notes_on_the_results": {"notes": ["At P, Se1 and Se2, a coarser mesh of k-points may change the gradient by up to a quarter, or by 0.04 × 10²¹ V/m² where it is small.", "The remaining notes are on the crystal's structure and ground state.", "Another structure of this formula, one from OQMD in space group Cmmm, lies 16 meV per atom below the crystal."]}, "run_times": {"this_property": ["r²SCAN single point with electric field gradients (8 atoms, 15×15×15 k-mesh): 20 s on 16 vCPUs (Intel Xeon).", "r²SCAN single point with electric field gradients (8 atoms, 1,152 k-points): 25 s on 4 vCPUs (Intel Xeon).", "Together these used 7.0 vCPU-minutes."]}}